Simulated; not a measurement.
{"formula": "MgTiCo4", "space_group": "F-43m", "property": "surface energy and work function", "of": {"face": "(1 0 0)", "terminations": ["Mg, with 2 Co at 0.84 Å beneath it as cut", "2 Co, with Ti at 0.84 Å beneath it as cut"]}, "method": {"name": "r²SCAN on a slab", "program": "dft", "known_error": "In our r²SCAN tests on four faces of Fe and Ni, work functions were 0.25 to 1.0 eV too low, and Fe's mean surface energy matched measurement; other magnets' are untested."}, "notes": ["The slab was started in the crystal's magnetic order, and no other was tried at the face.", "The surface stress is rough: in our test on one face of a metal, it went from 0.8 to 1.9 N/m with the mesh and the thickness.", "The moments are sizes, for each element's outermost atoms, however deep those lie. Each is within a sphere whose radius is about 0.4 of its atom's shortest bond, so a change in that bond at the face changes the value by that alone.", "The cut breaks 26.4 Mg–Co (2.79 Å), 17.6 Co–Co (2.37 Å), 17.6 Ti–Co (2.79 Å) and 8.8 Mg–Ti (2.92 Å) bonds per nm², for the two new faces together.", "The slab's two sides differ, so its energy and stress are their means, and any pair of numbers is in the order of the terminations.", "The slab is bare and stoichiometric. A learned potential (PET-OMat) chose its cut and starting positions, from which r²SCAN relaxed it, with its middle held. A reconstruction may have been missed, and no other thickness was tried.", "The remaining notes are on the crystal's structure and ground state.", "r²SCAN puts the magnetic metals Cr, Fe and Co too low in energy beside many of their compounds, so one that has been made can seem unstable, most of all where that element is among its competing phases.", "r²SCAN can give a metal moments that are too large, or that the real one lacks, and can choose the wrong order."], "values": {"mean_surface_energy_J_per_m2": 2.17, "work_function_eV": [3.64, 4.32], "mean_tensile_surface_stress_averaged_over_directions_N_per_m": 2.1, "outer_atoms_move_out_from_slab_middle_A": [{"Mg": 0.02}, {"Co": -0.09}], "moment_within_spheres_of_topmost_atoms_μB": [{"Co": 1.81, "Ti": 0.9}, {"Co": 1.88, "Ti": 1.04}], "their_moment_within_spheres_in_the_crystal_μB": [{"Co": 1.71, "Ti": 0.82}, {"Co": 1.71, "Ti": 0.82}]}, "structure": {"cell": {"a": 6.738}, "sites": [["Mg", "4a", 0, 0, 0], ["Ti", "4c", 0.25, 0.25, 0.25], ["Co", "16e", 0.6246, 0.6246, 0.6246]], "relaxed_in": "r²SCAN", "starting_structure": "a calculated one from the Alexandria database", "slab": {"atoms": 24, "thickness_A": 13.5, "surface_cell": {"a": 4.76, "b": 4.76, "gamma": 90.0}}}, "ground_state": {"method": "r²SCAN", "program": "dft", "energy_above_hull_meV_per_atom": 26, "magnetic_order": "ferrimagnetic"}, "notes_on_the_results": {"notes": ["Another cut of this face gives 2.2 J/m²."]}, "run_times": {"this_property": ["The learned potential PET-OMat, first guess at the structure, which DFT may not use (6 atoms): 12 s on 4 vCPUs (AMD EPYC).", "The learned potential PET-OMat, screening and relaxations of candidate slabs, 3 runs (at most 96 atoms): from 40 s (1 face) to 1.9 min (7 faces) on 16 vCPUs, summing to 3.4 min.", "r²SCAN relaxation in a fixed cell, 6 runs (spin-polarised, cell with vacuum): from 35 s (18 atoms, 64 k-points, 5 steps) to 11 min (36 atoms, 40 k-points, 7 steps) on 16 vCPUs (Intel Xeon), summing to 25 min.", "r²SCAN single point, 8 runs (spin-polarised): from 31 s (18 atoms, 144 k-points, cell with vacuum) to 3.6 min (30 atoms, 108 k-points, cell with vacuum) on 16 vCPUs, summing to 14 min.", "r²SCAN single point, 3 runs (6 atoms, spin-polarised): from 93 s (2,448 k-points) to 2.9 min (3,024 k-points) on 4 vCPUs (AMD EPYC), summing to 6.0 min.", "Together these used 12 vCPU-hours.", "These runs were for 6 cuts of its faces together."]}}